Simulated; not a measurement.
{"material": "ZrSe₂ on In₂Se₃-oct", "family": "stacked monolayers of unlike semiconductors", "design": {"first": "In2Se3-oct", "second": "ZrSe2"}, "what": "The band offsets of one monolayer on another. The barrier for an electron is the second sheet's conduction edge less the first's, and for a hole the first's valence edge less the second's. Where a sheet's two faces are of different elements, the one named last faces the other sheet. A polar sheet's free structure may be given either way up. No sheet's stability was tested. Structures are Cartesian, in Å.", "method": "Each free sheet is relaxed in r²SCAN+rVV10 within its structure type, after a rough relaxation in PBEsol. Its band edges against the vacuum are HSE06's, with r²SCAN's shift by spin–orbit coupling. A slightly strained common cell, relaxed in r²SCAN+rVV10, adds the dipole that joining makes. It stands for a twisted or incommensurate stack, on which the spacing and binding depend. The sheets' mixing of states and screening of each other are left out, as are excitons, and an alloy is one ordered cell. All is in VASP, without spin polarisation.", "check_against_measurements": {"summary": "No barrier for electrons was scored against a measurement in this family. Five between dichalcogenides of Mo, W or Pt were missed by 0.07 eV on average (Baranowski 2017, Li 2021, Catanzaro 2023, Zhao 2024, Zhang 2025). The one that was found for another sheet, from MoS₂ into BN, is converted from two measurements for holes that disagree (Xing 2020, Huberich 2026), and the calculation is 1.3 eV under their mean. The barrier for holes failed its check, mostly through doubtful measurements that it missed by up to 2.8 eV, as from WSe₂ into SnS₂ (Zribi 2019). It was 0.4 to 0.5 eV too small into BN from three dichalcogenides (Ulstrup 2019, Sushko 2020, Magorrian 2022), and 0.4 too large from MoSe₂ into PbI₂ (Xiao 2020). From WS₂ into GaS it is 0.97 eV, against 0.58 for stoichiometric GaS and 0.92 for a sulphur-poor film (Lu 2021). The least change below is a guess from those misses. No binding energy was checked.", "properties": {"barrier for electrons": {"bar": "unchecked", "least_change_taken_as_resolved": "0.6 eV"}}, "failed": {"barrier for holes": "an error in a change of 1.12 eV, against a bar of 0.35 and 1.07 for predicting no change, mostly through three doubtful measurements among nine"}}, "caution": "Some of these results are doubtful; see the notes after them.", "first": {"name": "In2Se3-oct", "formula": "In2Se3", "structure_type": "the polar α form, whose octahedral In is nearer the other sheet for oct, and whose tetrahedral In for tet", "edges_against_the_facing_vacuum_eV": {"r2SCAN": {"valence": -6.705, "conduction": -5.499}, "HSE06": {"valence": -6.989, "conduction": -5.432}, "HSE06_with_spin_orbit_shift": {"valence": -6.934, "conduction": -5.43}}, "edges_in_this_cell's_zone": ["Γ", "Γ"], "gap_eV": 1.504, "least_direct_gap_eV": 1.504, "vacuum_rise_from_far_to_facing_side_eV": 1.433, "before_relaxing": {"symbols": ["Se", "In", "Se", "In", "Se"], "cell": [[4.0348, 0.0, 0.0], [-2.0174, 3.494239, 0.0], [0.0, 0.0, 20.217328]], "positions": [[0.0, 0.0, 7.0], [0.0, 2.329493, 8.199109], [0.0, 2.329493, 10.819109], [2.0174, 1.164746, 12.018218], [0.0, 0.0, 13.217328]]}, "relaxed": {"symbols": ["Se", "In", "Se", "In", "Se"], "cell": [[4.032916, 0.0, 0.0], [-2.016458, 3.492607, 0.0], [0.0, 0.0, 20.744168]], "positions": [[0.0, 0.0, 7.0], [-0.0, 2.328405, 8.237844], [-0.0, 2.328405, 10.748834], [2.016458, 1.164202, 12.42927], [0.0, 0.0, 13.744168]]}}, "second": {"name": "ZrSe2", "formula": "ZrSe2", "structure_type": "octahedra, like CdI₂", "edges_against_the_facing_vacuum_eV": {"r2SCAN": {"valence": -5.984, "conduction": -5.126}, "HSE06": {"valence": -6.212, "conduction": -4.981}, "HSE06_with_spin_orbit_shift": {"valence": -6.053, "conduction": -4.978}}, "edges_in_this_cell's_zone": ["Γ", "M"], "gap_eV": 1.075, "least_direct_gap_eV": 1.757, "vacuum_rise_from_far_to_facing_side_eV": -0.0, "before_relaxing": {"symbols": ["Se", "Zr", "Se"], "cell": [[3.8896, 0.0, 0.0], [-1.9448, 3.368492, 0.0], [0.0, 0.0, 17.069465]], "positions": [[0.0, 2.245662, 7.0], [0.0, 0.0, 8.534733], [1.9448, 1.122831, 10.069465]]}, "relaxed": {"symbols": ["Se", "Zr", "Se"], "cell": [[3.796468, 0.0, 0.0], [-1.898234, 3.287837, 0.0], [0.0, 0.0, 17.132523]], "positions": [[-0.0, 2.191892, 7.0], [-0.0, 0.0, 8.566262], [1.898234, 1.095946, 10.132523]]}}, "alignment": "type II, with electrons in In₂Se₃-oct and holes in ZrSe₂, 0.64 eV apart", "barriers_from_first_into_second_eV": {"electron": 0.438, "hole": -0.867}, "stack": {"principal_strains": [[-0.01, -0.01], [0.0104, 0.0104]], "spacing_A": 3.393, "rigid_binding_meV_per_A2": 13.3, "rise_of_second_sheet_by_the_dipole_eV": -0.014, "before_relaxing": {"symbols": ["Se", "In", "Se", "In", "Se", "Se", "In", "Se", "In", "Se", "Se", "In", "Se", "In", "Se", "Se", "In", "Se", "In", "Se", "Se", "In", "Se", "In", "Se", "Se", "In", "Se", "In", "Se", "Se", "In", "Se", "In", "Se", "Se", "In", "Se", "In", "Se", "Se", "In", "Se", "In", "Se", "Se", "In", "Se", "In", "Se", "Se", "In", "Se", "In", "Se", "Se", "In", "Se", "In", "Se", "Se", "Zr", "Se", "Se", "Zr", "Se", "Se", "Zr", "Se", "Se", "Zr", "Se", "Se", "Zr", "Se", "Se", "Zr", "Se", "Se", "Zr", "Se", "Se", "Zr", "Se", "Se", "Zr", "Se", "Se", "Zr", "Se", "Se", "Zr", "Se", "Se", "Zr", "Se", "Se", "Zr", "Se"], "cell": [[13.830113, 0.0, 0.0], [6.915056, 11.977229, 0.0], [0.0, 0.0, 27.152691]], "positions": [[3.457528, 5.988615, 7.0], [5.762547, 5.988615, 8.237844], [5.762547, 5.988615, 10.748834], [4.610037, 3.99241, 12.42927], [3.457528, 5.988615, 13.744168], [6.915056, 7.98482, 7.0], [9.220075, 7.98482, 8.237844], [9.220075, 7.98482, 10.748834], [8.067565, 5.988615, 12.42927], [6.915056, 7.98482, 13.744168], [10.372584, 9.981024, 7.0], [12.677603, 9.981024, 8.237844], [12.677603, 9.981024, 10.748834], [11.525093, 7.98482, 12.42927], [10.372584, 9.981024, 13.744168], [0.0, 0.0, 7.0], [2.305019, 0.0, 8.237844], [2.305019, 0.0, 10.748834], [8.067565, 9.981024, 12.42927], [0.0, 0.0, 13.744168], [3.457528, 1.996205, 7.0], [5.762547, 1.996205, 8.237844], [5.762547, 1.996205, 10.748834], [4.610037, 0.0, 12.42927], [3.457528, 1.996205, 13.744168], [6.915056, 3.99241, 7.0], [9.220075, 3.99241, 8.237844], [9.220075, 3.99241, 10.748834], [8.067566, 1.996205, 12.42927], [6.915056, 3.99241, 13.744168], [10.372584, 5.988615, 7.0], [12.677604, 5.988615, 8.237844], [12.677604, 5.988615, 10.748834], [11.525094, 3.99241, 12.42927], [10.372584, 5.988615, 13.744168], [13.830113, 7.98482, 7.0], [16.135132, 7.98482, 8.237844], [16.135132, 7.98482, 10.748834], [14.982622, 5.988615, 12.42927], [13.830113, 7.98482, 13.744168], [17.287641, 9.981024, 7.0], [5.762547, 9.981024, 8.237844], [5.762547, 9.981024, 10.748834], [4.610037, 7.98482, 12.42927], [17.287641, 9.981024, 13.744168], [6.915057, 0.0, 7.0], [9.220076, 0.0, 8.237844], [9.220076, 0.0, 10.748834], [14.982622, 9.981024, 12.42927], [6.915057, 0.0, 13.744168], [10.372585, 1.996205, 7.0], [12.677604, 1.996205, 8.237844], [12.677604, 1.996205, 10.748834], [11.525094, 0.0, 12.42927], [10.372585, 1.996205, 13.744168], [13.830113, 3.99241, 7.0], [2.305019, 3.99241, 8.237844], [2.305019, 3.99241, 10.748834], [1.152509, 1.996205, 12.42927], [13.830113, 3.99241, 13.744168], [17.863605, 7.233494, 20.152691], [18.395532, 9.383253, 18.586429], [16.267822, 8.769036, 17.020168], [14.140112, 8.154819, 20.152691], [14.67204, 10.304579, 18.586429], [12.54433, 9.690361, 17.020168], [15.203968, 4.469518, 20.152691], [15.735895, 6.619277, 18.586429], [13.608185, 6.00506, 17.020168], [10.41662, 9.076144, 20.152691], [10.948548, 11.225904, 18.586429], [8.820838, 10.611687, 17.020168], [11.480476, 5.390843, 20.152691], [12.012403, 7.540603, 18.586429], [9.884693, 6.926385, 17.020168], [12.544331, 1.705542, 20.152691], [13.076258, 3.855301, 18.586429], [10.948548, 3.241084, 17.020168], [7.756983, 6.312168, 20.152691], [8.288911, 8.461928, 18.586429], [6.161201, 7.847711, 17.020168], [8.820839, 2.626867, 20.152691], [9.352766, 4.776627, 18.586429], [7.225056, 4.162409, 17.020168], [16.799749, 10.918795, 20.152691], [10.416621, 1.091325, 18.586429], [8.288911, 0.477108, 17.020168], [5.097346, 3.548192, 20.152691], [5.629274, 5.697952, 18.586429], [3.501564, 5.083735, 17.020168], [13.076257, 11.84012, 20.152691], [6.693129, 2.012651, 18.586429], [4.565419, 1.398433, 17.020168], [2.43771, 0.784216, 20.152691], [2.969637, 2.933976, 18.586429], [14.67204, 2.319759, 17.020168], [6.693128, 9.99747, 20.152691], [0.31, 0.17, 18.586429], [18.927459, 11.533012, 17.020168]]}, "relaxed": {"symbols": ["Se", "In", "Se", "In", "Se", "Se", "In", "Se", "In", "Se", "Se", "In", "Se", "In", "Se", "Se", "In", "Se", "In", "Se", "Se", "In", "Se", "In", "Se", "Se", "In", "Se", "In", "Se", "Se", "In", "Se", "In", "Se", "Se", "In", "Se", "In", "Se", "Se", "In", "Se", "In", "Se", "Se", "In", "Se", "In", "Se", "Se", "In", "Se", "In", "Se", "Se", "In", "Se", "In", "Se", "Se", "Zr", "Se", "Se", "Zr", "Se", "Se", "Zr", "Se", "Se", "Zr", "Se", "Se", "Zr", "Se", "Se", "Zr", "Se", "Se", "Zr", "Se", "Se", "Zr", "Se", "Se", "Zr", "Se", "Se", "Zr", "Se", "Se", "Zr", "Se", "Se", "Zr", "Se", "Se", "Zr", "Se"], "cell": [[13.830113, 0.0, 0.0], [6.915056, 11.977229, 0.0], [0.0, 0.0, 27.269868]], "positions": [[17.287502, 5.989051, 7.000499], [5.762624, 5.988697, 8.258193], [5.762424, 5.988711, 10.763295], [4.6062, 3.992226, 12.442134], [17.289119, 5.998091, 13.771782], [6.915547, 7.985015, 7.000708], [9.221277, 7.984554, 8.258253], [9.220739, 7.985251, 10.763795], [8.069904, 5.98888, 12.441092], [6.923519, 7.985235, 13.768963], [10.372916, 9.981083, 7.000354], [12.677812, 9.980777, 8.258302], [12.677979, 9.980938, 10.764264], [11.52691, 7.985854, 12.447834], [10.37471, 9.977402, 13.78301], [0.000191, 6.7e-05, 7.001466], [2.306021, -0.000616, 8.258392], [2.305644, 6.7e-05, 10.764985], [8.070292, 9.985044, 12.446729], [0.002, 0.000478, 13.783362], [3.457147, 1.996334, 7.000888], [5.762499, 1.995739, 8.258166], [5.762775, 1.995702, 10.763736], [4.609317, -0.00047, 12.447508], [3.45082, 1.999906, 13.777307], [6.914942, 3.99217, 7.000563], [9.219876, 3.992338, 8.258266], [9.220199, 3.992223, 10.763892], [8.068629, 1.991461, 12.44434], [6.909878, 3.990429, 13.763161], [10.372939, 5.988231, 7.000461], [12.677944, 5.989496, 8.258256], [12.677437, 5.989202, 10.764398], [11.526625, 3.9898, 12.446721], [10.376727, 5.979874, 13.774514], [13.830082, 7.984936, 7.0], [16.134681, 7.985356, 8.258152], [16.134512, 7.984866, 10.763993], [14.979117, 5.98952, 12.447552], [13.832238, 7.98596, 13.785884], [17.287839, 9.981144, 7.000531], [5.762432, 9.980543, 8.258302], [5.762578, 9.980903, 10.76474], [18.439766, 7.987991, 12.443961], [17.290069, 9.985584, 13.78198], [6.914859, -0.000301, 7.000151], [9.218859, -0.000694, 8.258141], [9.219961, -0.000835, 10.764418], [14.982502, 9.980251, 12.448904], [6.907541, -0.001058, 13.781436], [10.37267, 1.995739, 7.001076], [12.677481, 1.996298, 8.258481], [12.677507, 1.996154, 10.765603], [11.526572, -0.0007, 12.448406], [10.369005, 1.991107, 13.778877], [13.82997, 3.992334, 7.001112], [2.305308, 3.993365, 8.25829], [2.304606, 3.992743, 10.764512], [14.980387, 1.99645, 12.448434], [13.830331, 3.993048, 13.782957], [17.859634, 7.234699, 20.268695], [18.393491, 9.383569, 18.717938], [16.26336, 8.765543, 17.164735], [14.138681, 8.154488, 20.267051], [14.671203, 10.304178, 18.713374], [12.543933, 9.691201, 17.160807], [15.202808, 4.468682, 20.267396], [15.735032, 6.620026, 18.714679], [13.607482, 6.005035, 17.162587], [10.417711, 9.077686, 20.267644], [10.949496, 11.22394, 18.716514], [8.818539, 10.61364, 17.165353], [11.481636, 5.39375, 20.267712], [12.014011, 7.540508, 18.713324], [9.880294, 6.933639, 17.175999], [12.544831, 1.705173, 20.266459], [13.076017, 3.856161, 18.717618], [10.950814, 3.248602, 17.170972], [7.757585, 6.314363, 20.269868], [8.289218, 8.46378, 18.719072], [6.154272, 7.845773, 17.184213], [8.823312, 2.625329, 20.268343], [9.353073, 4.778422, 18.719766], [7.228237, 4.164474, 17.189731], [16.798196, 10.917418, 20.26723], [10.417165, 1.091302, 18.71749], [8.295381, 0.478553, 17.167938], [5.096802, 3.545661, 20.269213], [5.628201, 5.698698, 18.722282], [3.502367, 5.075881, 17.180499], [13.078381, 11.837649, 20.267594], [6.694058, 2.011459, 18.717679], [4.572818, 1.394065, 17.172369], [2.437548, 0.782851, 20.267069], [2.970301, 2.932203, 18.718427], [14.672869, 2.318318, 17.163848], [6.691538, 10.00014, 20.266908], [0.310741, 0.170559, 18.71387], [18.924886, 11.530719, 17.164297]]}}, "notes_on_the_results": {"warnings": ["One barrier is too near zero for this method to settle the type of alignment."]}, "run_times": ["r²SCAN+rVV10 relaxation of a free sheet in VASP, on 8×8 k-points, 2 runs (3 to 5 atoms): 303 to 721 s each on 16 vCPUs (AMD EPYC, Intel Xeon).", "r²SCAN and HSE06 bands of a free sheet in VASP, on 12×12 k-points, 2 runs (3 to 5 atoms): 206 to 525 s each on 16 vCPUs (AMD EPYC, Intel Xeon).", "r²SCAN bands of a free sheet with spin–orbit coupling in VASP, on 24×24 k-points, 2 runs (3 to 5 atoms): 168 to 746 s each on 16 vCPUs (AMD EPYC).", "r²SCAN+rVV10 search for the stack's spacing in VASP, on 2×2 k-points (99 atoms): 3,147 s on 60 vCPUs (AMD EPYC).", "r²SCAN+rVV10 relaxation of the stack in VASP, on 2×2 k-points (99 atoms): 1,830 s on 60 vCPUs (Intel Xeon).", "r²SCAN+rVV10 energy and dipole of the stack in VASP, on 2×2 k-points (99 atoms): 1,142 s on 60 vCPUs (Intel Xeon).", "r²SCAN+rVV10 energy and dipole of the stack's lower sheet in VASP, on 2×2 k-points (60 atoms): 462 s on 60 vCPUs (Intel Xeon).", "r²SCAN+rVV10 energy and dipole of the stack's upper sheet in VASP, on 2×2 k-points (39 atoms): 5,682 s on 60 vCPUs (AMD EPYC)."]}